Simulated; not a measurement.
{"formula": "Y2Ge2O7", "space_group": "Fd-3m", "property": "phonon spectrum", "method": {"name": "harmonic phonons by finite displacements in r²SCAN", "program": "The DFT code for the forces and phonopy 4.13 for the interpolation, with our own scripts for the force constants and sums", "known_error": "In our tests of r²SCAN on insulators without moments, the highest optical frequency at Γ, without any longitudinal shift, was typically 1.3% from the measured one (91 crystals) and the entropy at 298 K 1.2% (62), with nine in ten within about 6 and 4%, but one soft polar mode was 30% too low."}, "notes": ["The force constants are from frozen waves at 3 distinct wavevectors, on a superlattice that is at least 14 Å across.", "The LO–TO splitting is from Born charges and ε∞ found by perturbation theory with r²SCAN.", "The sums over the modes are given whether or not the crystal survives to each temperature, and leave out anharmonicity and thermal expansion.", "An instability between the calculated wavevectors could be missed, as could a weak one to a uniform strain.", "The Debye temperature is that of a Debye spectrum with the same mean frequency, and can lie far from the usual one, which rests on the sound waves.", "The dispersion's lines are in the reciprocal axes of the conventional cell, and run from Γ up to the wave that doubles the primitive cell. A point with * is interpolated, which is least sure for the lowest branches, and can make a real mode imaginary. At ζ = 0 the longitudinal modes have their shift for that direction.", "The remaining notes are on the crystal's structure and ground state.", "The gap in r²SCAN is typically 20 to 30% too narrow, by our tests."], "values": {"has_imaginary_modes": false, "highest_frequency_cm-1": 777, "optical_frequencies_at_gamma_cm-1": [84, 84, 84, 134, 134, 146, 146, 146, 193, 193, 193, 208, 208, 208, 271, 271, 271, 276, 276, 285, 285, 285, 314, 331, 331, 331, 350, 350, 350, 391, 392, 392, 402, 402, 402, 419, 419, 419, 462, 462, 487, 487, 487, 496, 496, 496, 504, 504, 504, 563, 565, 608, 608, 608, 611, 611, 611, 697, 697, 697, 753, 753, 753], "frequencies_at_zone_boundary_cm-1": {"L": [86, 98, 98, 107, 107, 141, 141, 150, 150, 177, 186, 186, 195, 210, 234, 234, 237, 237, 238, 243, 279, 279, 284, 284, 294, 309, 327, 328, 331, 331, 343, 352, 352, 364, 364, 413, 413, 417, 420, 420, 462, 462, 470, 470, 490, 491, 503, 503, 504, 546, 546, 556, 563, 597, 609, 609, 611, 611, 618, 665, 665, 686, 697, 763, 763, 770], "X": [99, 99, 117, 117, 123, 123, 141, 141, 177, 177, 190, 190, 216, 216, 226, 226, 238, 238, 252, 252, 277, 277, 280, 280, 307, 307, 315, 315, 315, 315, 344, 344, 358, 358, 390, 390, 412, 412, 420, 420, 448, 448, 454, 454, 495, 495, 501, 501, 540, 540, 561, 561, 573, 573, 619, 619, 622, 622, 622, 622, 680, 680, 726, 726, 775, 775]}, "dispersion_cm-1": {"(ζ, 0, 0)": {"ζ = 0": [0, 0, 0, 84, 84, 84, 134, 134, 146, 146, 155, 193, 193, 200, 208, 208, 208, 271, 271, 276, 276, 285, 285, 285, 305, 314, 331, 331, 331, 350, 350, 350, 391, 392, 392, 402, 402, 418, 419, 419, 462, 462, 487, 487, 487, 490, 496, 496, 504, 504, 504, 563, 565, 573, 608, 608, 608, 611, 611, 697, 697, 697, 711, 753, 753, 753], "ζ = 1/2*": [69, 69, 97, 97, 97, 129, 131, 152, 157, 157, 173, 188, 188, 205, 205, 222, 223, 254, 254, 270, 277, 284, 284, 300, 303, 304, 323, 334, 338, 338, 341, 356, 356, 362, 391, 391, 401, 412, 412, 445, 446, 455, 475, 475, 494, 496, 496, 496, 519, 519, 546, 560, 562, 593, 593, 597, 617, 617, 618, 678, 687, 687, 715, 744, 765, 765], "ζ = 1": [99, 99, 117, 117, 123, 123, 141, 141, 177, 177, 190, 190, 216, 216, 226, 226, 238, 238, 252, 252, 277, 277, 280, 280, 307, 307, 315, 315, 315, 315, 344, 344, 358, 358, 390, 390, 412, 412, 420, 420, 448, 448, 454, 454, 495, 495, 501, 501, 540, 540, 561, 561, 573, 573, 619, 619, 622, 622, 622, 622, 680, 680, 726, 726, 775, 775]}, "(ζ, ζ, 0)": {"ζ = 0": [0, 0, 0, 84, 84, 84, 134, 134, 146, 146, 155, 193, 193, 200, 208, 208, 208, 271, 271, 276, 276, 285, 285, 285, 305, 314, 331, 331, 331, 350, 350, 350, 391, 392, 392, 402, 402, 418, 419, 419, 462, 462, 487, 487, 487, 490, 496, 496, 504, 504, 504, 563, 565, 573, 608, 608, 608, 611, 611, 697, 697, 697, 711, 753, 753, 753], "ζ = 1/2*": [91, 95, 98, 103, 117, 131, 144, 152, 166, 171, 180, 187, 189, 202, 208, 230, 239, 245, 253, 269, 269, 278, 280, 284, 300, 308, 322, 327, 330, 341, 342, 343, 358, 363, 379, 381, 409, 417, 429, 441, 445, 452, 469, 470, 491, 493, 502, 504, 523, 529, 547, 558, 563, 594, 604, 612, 614, 616, 626, 647, 670, 689, 709, 752, 764, 775], "ζ = 1": [99, 99, 117, 117, 123, 123, 141, 141, 177, 177, 190, 190, 216, 216, 226, 226, 238, 238, 252, 252, 277, 277, 280, 280, 307, 307, 315, 315, 315, 315, 344, 344, 358, 358, 390, 390, 412, 412, 420, 420, 448, 448, 454, 454, 495, 495, 501, 501, 540, 540, 561, 561, 573, 573, 619, 619, 622, 622, 622, 622, 680, 680, 726, 726, 775, 775]}, "(ζ, ζ, ζ)": {"ζ = 0": [0, 0, 0, 84, 84, 84, 134, 134, 146, 146, 155, 193, 193, 200, 208, 208, 208, 271, 271, 276, 276, 285, 285, 285, 305, 314, 331, 331, 331, 350, 350, 350, 391, 392, 392, 402, 402, 418, 419, 419, 462, 462, 487, 487, 487, 490, 496, 496, 504, 504, 504, 563, 565, 573, 608, 608, 608, 611, 611, 697, 697, 697, 711, 753, 753, 753], "ζ = 1/4*": [63, 63, 85, 98, 98, 113, 138, 138, 150, 150, 177, 190, 190, 201, 215, 215, 216, 261, 261, 275, 275, 286, 288, 288, 290, 309, 329, 332, 332, 341, 354, 354, 368, 368, 370, 404, 404, 417, 429, 429, 455, 455, 482, 482, 488, 491, 499, 499, 504, 525, 525, 559, 563, 587, 606, 606, 614, 614, 614, 681, 681, 697, 698, 759, 759, 763], "ζ = 1/2": [86, 98, 98, 107, 107, 141, 141, 150, 150, 177, 186, 186, 195, 210, 234, 234, 237, 237, 238, 243, 279, 279, 284, 284, 294, 309, 327, 328, 331, 331, 343, 352, 352, 364, 364, 413, 413, 417, 420, 420, 462, 462, 470, 470, 490, 491, 503, 503, 504, 546, 546, 556, 563, 597, 609, 609, 611, 611, 618, 665, 665, 686, 697, 763, 763, 770]}}, "density_of_states": {"bin_width_cm-1": 40, "percent_of_modes": [0, 1, 7, 6, 7, 6, 8, 7, 9, 5, 6, 6, 7, 5, 4, 7, 3, 3, 2, 3]}, "mean_frequency_cm-1": 388, "mean_frequency_by_element_cm-1": {"Y": 188, "Ge": 278, "O": 476}, "debye_temperature_of_the_mean_frequency_K": 743, "widest_gap_cm-1": 0, "zero_point_energy_meV_per_atom": 72.1, "vibrational_free_energy_meV_per_atom": {"50 K": 72, "100 K": 71, "200 K": 64, "298 K": 50, "600 K": -27, "1000 K": -184}, "vibrational_entropy_J_per_K_mol_atoms": {"50 K": 0.7, "100 K": 3.3, "200 K": 10.2, "298 K": 16.7, "600 K": 31.4, "1000 K": 43.5}, "isochoric_heat_capacity_J_per_K_mol_atoms": {"50 K": 1.9, "100 K": 6.3, "200 K": 14.0, "298 K": 18.4, "600 K": 22.9, "1000 K": 24.2}, "isochoric_specific_heat_at_298_K_J_per_g_K": 0.465, "mean_on_site_force_constant_N_per_m": {"Y": 251, "Ge": 393, "O": 237}, "rms_displacement_along_one_axis_at_298_K_Å": {"Y": 0.068, "Ge": 0.051, "O": 0.065}, "rms_displacement_along_one_axis_at_0_K_Å": {"Y": 0.036, "Ge": 0.032, "O": 0.051}}, "structure": {"origin_choice": 2, "cell": {"a": 9.915}, "sites": [["Y", "16c", 0, 0, 0], ["Ge", "16d", 0.5, 0.5, 0.5], ["O", "8a", 0.125, 0.125, 0.125], ["O", "48f", 0.4236, 0.125, 0.125]], "relaxed_in": "r²SCAN", "starting_structure": "a calculated one from the Materials Project"}, "ground_state": {"method": "r²SCAN", "program": "dft", "energy_above_hull_meV_per_atom": 0, "magnetic_order": "none"}, "notes_on_the_results": {"notes": ["The optical frequencies at Γ are without the shift of the longitudinal modes, which takes none above the highest.", "The zone's boundary is listed only where a wave doubles the cell. The softest mode there has 100% of its kinetic energy on Y, and moves the atoms mostly across the wavevector. Y moves furthest.", "The spectrum has no gap wider than 6 cm⁻¹."]}, "run_times": {"this_property": ["r²SCAN single point, 17 runs: from 10 s (22 atoms, 4×4×4 k-mesh) to 2.9 min (44 atoms, 32 k-points) on 4 vCPUs, summing to 15 min.", "r²SCAN single point, 3 runs: from 10 s (22 atoms, 4×4×4 k-mesh) to 19 s (44 atoms, 32 k-points) on 16 vCPUs (AMD EPYC), summing to 40 s.", "r²SCAN DFPT permittivity and Born charges with their ground state (22 atoms, 4×4×4 k-mesh, further k-points of its own for the field's response): 17 s on 4 vCPUs (AMD EPYC 9R45).", "phonopy, phonon spectrum and thermal properties from given force constants (22 atoms): 3 s on 4 vCPUs (AMD EPYC).", "phonopy, phonon density of states from given force constants (22 atoms): 3 s on 4 vCPUs (AMD EPYC).", "phonopy, phonon dispersion from given force constants (22 atoms): 2 s on 4 vCPUs (AMD EPYC).", "Together these used 71 vCPU-minutes."]}}